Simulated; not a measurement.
{"series": "Au on Mg's site in different crystals", "what_changes": "the host, in order of its band gap", "about": "These values are gathered from the members' own records, and the series may have further members that aren't given here. A pair of members is compared in the methods that have both. The methods disagree on it if two put it in opposite orders, each by more than any stated margin, and it's otherwise too close to tell if one is within that margin. Signs are counted likewise. A percentage is null where the mean size is within the margin. Agreement between methods doesn't show that they're right.", "quantities": [{"quantity": "the donor level, at which it stops being positive, in eV below the conduction-band bottom", "methods_and_checks": ["Each member is one guest atom in a supercell at one k-point, corrected for the cell's size, and usually by a larger cell in r²SCAN, which in narrow gaps has four. With VASP its structures were searched for in PBEsol and relaxed in r²SCAN, with rVV10 where that is named. The hybrids HSE06 and DD-RSH-CAM, in our DFT code, start mainly from those and from each other's, and r²SCAN's levels are set against HSE06's band edges, so the three aren't independent. Spin–orbit coupling is left out. Where an element has several sites, members may be on different ones. A value that isn't settled is left out, and the members' own records have further doubts. On 104 measured levels r²SCAN was 14% of the gap off on average, which passed our mark. It missed on 3d metals on a site and in Ge. On 105 measured levels HSE06 was 13% of the gap off on average, which passed our mark. It missed on 3d metals on a site, on interstitials and in Ge. On 98 measured levels DD-RSH-CAM was 16% of the gap off on average, which passed our mark. It missed on 3d metals on a site, on interstitials, in Ge, on single acceptors, on interstitial hydrogen and on 3d metals. The tests of the method as it's run here weren't blind: the calculation, and our rules for which values count, were refined after results on those cases had been seen, though nothing was fitted to them. In earlier blind tests against measurement, all three passed our mark on hydrogen and missed it on single donors, and r²SCAN passed it on 3d metals and missed it on single acceptors. A level in the gap is never negative, so the tally of signs says nothing here."], "members": [{"member": "MgZn7Se8 (F-43m)", "note": "It isn't settled in r²SCAN.", "HSE06": 2.3, "DD-RSH-CAM": 2.79}, {"member": "MgZn3Se4 (P-43m)", "note": "It isn't settled in r²SCAN.", "HSE06": 2.27, "DD-RSH-CAM": 2.74}, {"member": "Mg3CdTe4 (P-43m)", "note": "It isn't settled in r²SCAN+rVV10.", "HSE06": 2.51, "DD-RSH-CAM": 2.89}, {"member": "MgZnSe2 (P-4m2)", "note": "None is counted, though there may be one, in r²SCAN+rVV10.", "HSE06": 2.55, "DD-RSH-CAM": 3.08}, {"member": "MgZnO2 (Pmc2_1)", "note": "HSE06 isn't given the part of the larger supercell's change that it has already gained.", "r²SCAN": 2.59, "HSE06": 2.72, "DD-RSH-CAM": 3.31}, {"member": "MgO (Fm-3m)", "r²SCAN": 3.93, "HSE06": 4.13, "DD-RSH-CAM": 4.94}, {"member": "MgAl2O4 (Fd-3m)", "r²SCAN": 5.11, "HSE06": 5.4, "DD-RSH-CAM": 6.29}, {"member": "MgF2 (P4_2/mnm)", "note": "It has no larger supercell.", "r²SCAN": 6.33, "HSE06": 6.48, "DD-RSH-CAM": 8.4}], "agreement": {"margin": 0.05, "all methods": {"on_each_member's_sign": {"agree": 8, "disagree": 0}, "on_each_pair's_order": {"agree": 26, "disagree": 0, "too_close_to_tell": 2}}, "DD-RSH-CAM against HSE06": {"on_each_member's_sign": {"agree": 8, "disagree": 0}, "on_each_pair's_order": {"agree": 26, "disagree": 0, "too_close_to_tell": 2}, "mean_difference": 0.76, "mean_absolute_difference_as_percent_of_the_mean_size": 21.4, "mean_absolute_difference_in_changes_between_members_as_percent_of_their_mean_size": 27.8}, "r²SCAN against HSE06": {"on_each_member's_sign": {"agree": 4, "disagree": 0}, "on_each_pair's_order": {"agree": 6, "disagree": 0}, "mean_difference": -0.193, "mean_absolute_difference_as_percent_of_the_mean_size": 4.1, "mean_absolute_difference_in_changes_between_members_as_percent_of_their_mean_size": 4.2}}}, {"quantity": "the acceptor level, at which it turns negative, in eV above the valence-band top", "methods_and_checks": ["Each member is one guest atom in a supercell at one k-point, corrected for the cell's size, and usually by a larger cell in r²SCAN, which in narrow gaps has four. With VASP its structures were searched for in PBEsol and relaxed in r²SCAN, with rVV10 where that is named. The hybrids HSE06 and DD-RSH-CAM, in our DFT code, start mainly from those and from each other's, and r²SCAN's levels are set against HSE06's band edges, so the three aren't independent. Spin–orbit coupling is left out. Where an element has several sites, members may be on different ones. A value that isn't settled is left out, and the members' own records have further doubts. On 104 measured levels r²SCAN was 14% of the gap off on average, which passed our mark. It missed on 3d metals on a site and in Ge. On 105 measured levels HSE06 was 13% of the gap off on average, which passed our mark. It missed on 3d metals on a site, on interstitials and in Ge. On 98 measured levels DD-RSH-CAM was 16% of the gap off on average, which passed our mark. It missed on 3d metals on a site, on interstitials, in Ge, on single acceptors, on interstitial hydrogen and on 3d metals. The tests of the method as it's run here weren't blind: the calculation, and our rules for which values count, were refined after results on those cases had been seen, though nothing was fitted to them. In earlier blind tests against measurement, all three passed our mark on hydrogen and missed it on single donors, and r²SCAN passed it on 3d metals and missed it on single acceptors. A level in the gap is never negative, so the tally of signs says nothing here."], "members": [{"member": "MgZn7Se8 (F-43m)", "note": "It rests on a trapped carrier's orbital in r²SCAN.", "r²SCAN": 1.19, "HSE06": 0.95, "DD-RSH-CAM": 1.18}, {"member": "MgZn3Se4 (P-43m)", "note": "It rests on a trapped carrier's orbital in r²SCAN.", "r²SCAN": 1.2, "HSE06": 0.91, "DD-RSH-CAM": 1.17}, {"member": "Mg3CdTe4 (P-43m)", "note": "It rests on a trapped carrier's orbital in r²SCAN+rVV10.", "r²SCAN+rVV10": 1.13, "HSE06": 0.82, "DD-RSH-CAM": 1.01}, {"member": "MgZnSe2 (P-4m2)", "note": "It rests on a trapped carrier's orbital in r²SCAN+rVV10.", "r²SCAN+rVV10": 1.44, "HSE06": 1.1, "DD-RSH-CAM": 1.39}, {"member": "MgZnO2 (Pmc2_1)", "note": "HSE06 isn't given the part of the larger supercell's change that it has already gained.", "r²SCAN": 2.19, "HSE06": 2.07, "DD-RSH-CAM": 3.28}, {"member": "MgO (Fm-3m)", "r²SCAN": 3.58, "HSE06": 3.42, "DD-RSH-CAM": 4.65}, {"member": "MgAl2O4 (Fd-3m)", "r²SCAN": 3.45, "HSE06": 3.23, "DD-RSH-CAM": 4.43}, {"member": "MgF2 (P4_2/mnm)", "note": "It has no larger supercell.", "r²SCAN": 5.44, "HSE06": 5.37, "DD-RSH-CAM": 8.42}], "agreement": {"margin": 0.05, "all methods": {"on_each_member's_sign": {"agree": 8, "disagree": 0}, "on_each_pair's_order": {"agree": 27, "disagree": 0, "too_close_to_tell": 1}}, "DD-RSH-CAM against HSE06": {"on_each_member's_sign": {"agree": 8, "disagree": 0}, "on_each_pair's_order": {"agree": 27, "disagree": 0, "too_close_to_tell": 1}, "mean_difference": 0.958, "mean_absolute_difference_as_percent_of_the_mean_size": 42.9, "mean_absolute_difference_in_changes_between_members_as_percent_of_their_mean_size": 55.1}, "r²SCAN against HSE06": {"on_each_member's_sign": {"agree": 6, "disagree": 0}, "on_each_pair's_order": {"agree": 14, "disagree": 0, "too_close_to_tell": 1}, "mean_difference": 0.183, "mean_absolute_difference_as_percent_of_the_mean_size": 6.9, "mean_absolute_difference_in_changes_between_members_as_percent_of_their_mean_size": 4.9}, "r²SCAN+rVV10 against HSE06": {"on_each_member's_sign": {"agree": 2, "disagree": 0}, "on_each_pair's_order": {"agree": 1, "disagree": 0}, "mean_difference": 0.325, "mean_absolute_difference_as_percent_of_the_mean_size": 33.9, "mean_absolute_difference_in_changes_between_members_as_percent_of_their_mean_size": 10.7}}}, {"quantity": "formation energy from the elements at 0 K, with the Fermi level in mid-gap, in eV", "methods_and_checks": ["The guest comes from its element at 0 K, and any atom that it replaces returns to its own, so no compound limits their chemical potentials. The Fermi level is in the middle of HSE06's gap, and each method has its own lowest charge there. The elements have r²SCAN's structures and magnetic orders in each method, but for weak moments and moves worth under 0.05 eV, and any change that r²SCAN found in a larger supercell is added in each. Unless it's noted otherwise, the r²SCAN and rev-vdW-DF2 values are VASP's, shifted by our DFT code's difference from it on single points in r²SCAN. The HSE06 value comes from the same code and supercells as its levels, with no dispersion forces. The rev-vdW-DF2 value comes from single points in VASP on r²SCAN's structures and spins, at each charge within 0.5 eV of the lowest in r²SCAN. HSE06's and rev-vdW-DF2's formation energies haven't been checked against measurements."], "members": [{"member": "MgZn7Se8 (F-43m)", "r²SCAN": 3.7, "HSE06": 3.49, "rev-vdW-DF2": 3.53}, {"member": "MgZn3Se4 (P-43m)", "r²SCAN": 3.64, "HSE06": 3.42, "rev-vdW-DF2": 3.44}, {"member": "Mg3CdTe4 (P-43m)", "r²SCAN+rVV10": 2.76, "HSE06": 2.39, "rev-vdW-DF2": 2.49}, {"member": "MgZnSe2 (P-4m2)", "r²SCAN+rVV10": 3.78, "HSE06": 3.47, "rev-vdW-DF2": 3.53}, {"member": "MgZnO2 (Pmc2_1)", "note": "HSE06 isn't given the part of the larger supercell's change that it has already gained.", "r²SCAN": 7.55, "HSE06": 7.73, "rev-vdW-DF2": 7.41}, {"member": "MgO (Fm-3m)", "r²SCAN": 8.4, "HSE06": 8.35, "rev-vdW-DF2": 8.23}, {"member": "MgAl2O4 (Fd-3m)", "r²SCAN": 8.57, "HSE06": 8.32, "rev-vdW-DF2": 8.42}, {"member": "MgF2 (P4_2/mnm)", "note": "It has no larger supercell.", "r²SCAN": 9.75, "HSE06": 9.7, "rev-vdW-DF2": 9.88}], "agreement": {"margin": 0.1, "all methods": {"on_each_member's_sign": {"agree": 8, "disagree": 0}, "on_each_pair's_order": {"agree": 24, "disagree": 0, "too_close_to_tell": 4}}, "rev-vdW-DF2 against HSE06": {"on_each_member's_sign": {"agree": 8, "disagree": 0}, "on_each_pair's_order": {"agree": 24, "disagree": 0, "too_close_to_tell": 4}, "mean_difference": 0.0075, "mean_absolute_difference_as_percent_of_the_mean_size": 2.0, "mean_absolute_difference_in_changes_between_members_as_percent_of_their_mean_size": 5.1}, "r²SCAN against HSE06": {"on_each_member's_sign": {"agree": 6, "disagree": 0}, "on_each_pair's_order": {"agree": 13, "disagree": 0, "too_close_to_tell": 2}, "mean_difference": 0.1, "mean_absolute_difference_as_percent_of_the_mean_size": 2.3, "mean_absolute_difference_in_changes_between_members_as_percent_of_their_mean_size": 6.1}, "r²SCAN+rVV10 against HSE06": {"on_each_member's_sign": {"agree": 2, "disagree": 0}, "on_each_pair's_order": {"agree": 1, "disagree": 0}, "mean_difference": 0.34, "mean_absolute_difference_as_percent_of_the_mean_size": 11.6, "mean_absolute_difference_in_changes_between_members_as_percent_of_their_mean_size": 5.6}}}]}